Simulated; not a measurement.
{"formula": "Bi2InO4Cl", "space_group": "P4/mmm", "property": "spin–orbit splittings at the band edges", "method": {"name": "r²SCAN with spin–orbit coupling", "program": "dft", "known_error": "In our tests on 11 semiconductors with no atom heavier than tellurium, r²SCAN's split-off energies were typically 5% under the measured ones (in Carrier and Wei, arXiv:cond-mat/0403409), while its gaps are usually too narrow, and its spin splittings have had only one test against measurement (Sakano et al., arXiv:1205.3005)."}, "notes": ["The bands, and so the gap, were made self-consistent with spin–orbit coupling, with no atom moved.", "The crystal has an inversion, which with time reversal keeps every level twofold, so no band's spins are split.", "The remaining notes are on the crystal's structure and ground state.", "The gap of an oxide of Zn, Cd, In or tetravalent Sn in r²SCAN is often half the real one.", "With spin–orbit coupling a gap in r²SCAN is usually too narrow, so it needn't be nearer the real one than the gap without."], "structure": {"cell": {"a": 3.806, "c": 8.951}, "sites": [["Bi", "2g", 0, 0, 0.2742], ["In", "1c", 0.5, 0.5, 0], ["O", "4i", 0, 0.5, 0.1476], ["Cl", "1d", 0.5, 0.5, 0.5]], "relaxed_in": "r²SCAN", "starting_structure": "a calculated one, made by putting other elements into a structure from the Materials Project or the Crystallography Open Database and relaxing it with the learned potential PET-OMat"}, "values": {"r²SCAN_gap_without_the_coupling_eV": 2.01, "r²SCAN_gap_with_the_coupling_eV": 1.8, "valence_top_at": "R", "conduction_bottom_at": "Γ", "valence_spin_splitting_meV": 0, "valence_spin_splitting_coefficient_α_eV_Å": 0, "conduction_spin_splitting_meV": 0, "conduction_spin_splitting_coefficient_α_eV_Å": 0}, "ground_state": {"method": "r²SCAN", "program": "dft", "energy_above_hull_meV_per_atom": 8, "magnetic_order": "none"}, "notes_on_the_results": {"notes": ["Without the coupling, neither edge is a threefold level that lies clear of the other bands, so no split-off energy is given."]}, "run_times": {"this_property": ["r²SCAN+SOC single point with band energies (8 atoms, 72 k-points, with a search for the band edges over many further k-points): 5 s on 16 vCPUs (AMD EPYC)."]}}